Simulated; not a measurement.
{"formula": "WRh5Pt6", "space_group": "Immm", "property": "optical response and colour of a metal", "method": {"name": "r²SCAN", "program": "dft", "known_error": "In our tests on 21 metals, its reflectance near 633 nm missed the measured one by 4 percentage points in the median, but by 19 to 28 in copper, TiN and AuAl₂, and in an earlier test by 38 in VN."}, "notes": ["The spectrum is that of independent particles, without local fields or spin–orbit coupling. The free electrons' damping isn't calculated, but taken as 0.1 eV. The transitions between bands are smeared by 0.1 eV, and their lifetimes, which would smooth peaks and dips, are left out.", "A reflectance is a flat surface's at normal incidence, and the colour is that of its mirror reflection in daylight. They and ε are means over polarisations. The film is free-standing and has that mean ε, and the sunlight is AM1.5G. The sphere is far smaller than the wavelength, and a value for a range is a mean over photon energy.", "The lowest plasmon is taken as the first energy at which ε₁ rises through zero with an ε₂ under 2, or under 5 if that zero is sharp."], "values": {"unscreened_plasma_energy_of_free_electrons_eV": 4.37, "least_unscreened_plasma_energy_over_polarisations_eV": 3.98, "polarisation_of_plasmon_and_onset": "along b", "lowest_plasmon_eV": null, "interband_onset_eV": null, "reflectance_percent": {"450 nm": 72, "550 nm": 74, "633 nm": 74, "650 nm": 75}, "permittivity_at_633_nm": {"ε1": -22, "ε2": 36}, "interband_ε2": {"0.5 eV": 219, "0.75 eV": 118, "1 eV": 76, "1.25 eV": 62, "1.5 eV": 49, "2 eV": 35, "3 eV": 17, "5 eV": 5.6}, "plasmonic_quality_−ε1/ε2_at_633_nm": 0.6, "colour_CIELAB": {"L*": 89, "a*": 0, "b*": 1, "C*": 1}, "sunlight_absorbed_by_an_opaque_piece_percent": 23, "daylight_through_a_10_nm_film_percent": 11, "width_of_hyperbolic_range_eV": 0.0, "absorption_of_a_small_sphere_in_water_um2_per_um3": {"400 to 700 nm": 8.1, "700 to 1350 nm": 2.1}, "mean_interband_ε2_from_800_to_2500_nm": 93}, "structure": {"cell": {"a": 3.866, "b": 7.812, "c": 11.622}, "sites": [["W", "2a", 0, 0, 0], ["Rh", "2d", 0.5, 0, 0.5], ["Rh", "4i", 0, 0, 0.3393], ["Rh", "4j", 0.5, 0, 0.1607], ["Pt", "4h", 0, 0.255, 0.5], ["Pt", "8l", 0, 0.2473, 0.167]], "relaxed_in": "r²SCAN", "starting_structure": "a calculated one from the Alexandria database"}, "ground_state": {"method": "r²SCAN", "program": "dft", "energy_above_hull_meV_per_atom": 41, "magnetic_order": "none"}, "notes_on_the_results": {"notes": ["The free electrons' plasma energy is 4.37 eV (4.2 along a, 4.9 along b and 4.0 along c). The plasmon is given for light polarised along b, where the crystal conducts best. That polarisation's ε₁ first rises through zero at 8.36 eV, but with an ε₂ of 2.9 that is too damped to count as a plasmon. With such a loss a zero counts only if its width is under a fifth of its energy, and this one's width is 5.57 eV. That polarisation has no plasmon up to 24 eV.", "For light polarised along b, the ε₂ of the transitions between bands is already over 1 at 0.3 eV, the lowest energy that is looked at, so no onset is given.", "At 633 nm, depending on the polarisation, it reflects 73% along a, 75% along b and 74% along c, a contrast of 2 points.", "The absorption of a small sphere of it in water has no strong, clear peak between 0.5 and 5 eV, but rises to 80 μm² per μm³ by 5 eV. The sphere's plasmon needs ε₁ near −3.5 and a small ε₂."]}, "run_times": {"this_property": ["r²SCAN single point with independent-particle optics (12 atoms, 400 k-points, 100-point k-mesh for the optics, 219 bands, k·p interpolation between the k-points): 6.8 min on 4 vCPUs (Intel Xeon)."]}}